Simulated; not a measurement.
{"formula": "Ag5ClF4", "space_group": "I4/m", "property": "band gap", "method": {"name": "HSE06, without phonons or spin–orbit coupling, but for the values that name the coupling", "program": "dft", "known_error": "In our tests on 80 compounds of Cu or Ag, HSE06 missed the measured gap by 0.35 eV on average, and was usually too narrow."}, "notes": ["Coordinates of k are in the reciprocal axes of the conventional cell."], "values": {"band_gap_eV": 1.54, "gap_type": "indirect", "valence_top_at": "zone-boundary point k = (0.5, 0, 0.5)", "conduction_bottom_at": "Γ", "least_direct_gap_eV": 1.99, "least_direct_gap_at": "Γ", "band_gap_with_spin_orbit_eV": 1.51}, "structure": {"cell": {"a": 7.919, "c": 5.074}, "sites": [["Ag", "2a", 0, 0, 0], ["Ag", "8h", 0.1745, 0.3914, 0], ["Cl", "2b", 0, 0, 0.5], ["F", "8h", 0.1102, 0.6991, 0]], "relaxed_in": "r²SCAN", "starting_structure": "a calculated one from the Alexandria database"}, "ground_state": {"method": "r²SCAN", "program": "dft", "energy_above_hull_meV_per_atom": 7, "band_gap_eV": 0.37, "magnetic_order": "none"}, "notes_on_the_results": {"notes": ["The gap with spin–orbit coupling is HSE06's, less the 0.03 eV that the coupling takes from the gap in r²SCAN on this structure."]}, "run_times": {"this_property": ["HSE06 single point with band energies (10 atoms, 6×6×6 k-mesh, bands at 3 k-points): 36 s on 16 vCPUs (AMD EPYC).", "r²SCAN+SOC single point with band energies (10 atoms, 96 k-points, with a search for the band edges over many further k-points): 14 s on 16 vCPUs (AMD EPYC).", "Together these used 13 vCPU-minutes.", "Of these, the runs added for a study of the band edges with spin–orbit coupling (methods run: r²SCAN+SOC) used 3.7 vCPU-minutes.", "A calculation may also rest on runs that weren't added for it."]}}